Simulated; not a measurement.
{"property": "migration barrier of a dopant or an impurity", "host": "SiGe", "host_structure": "ordered zinc-blende", "guest": "B", "defect": "interstitial B", "charge": 1, "unpaired_electrons": 0, "choice_of_charge": "A rough first look in r²SCAN tried the charges +3, +1 and −1, and set aside +3, for which it had no lowest form that held its carriers. This one was taken as the lowest of the rest over part of the gap. It needn't be the stable one at a given Fermi level.", "definition": "The highest point of the lowest path that was found on which the guest can travel without end in at least one direction, counted from the defect's lowest form (a form is a relaxed local minimum), at a fixed charge and spin. As for diffusion in equilibrium, the path needn't pass through that form, though a guest that starts there has to get out of it first. The guest may take a host atom's site while that atom stays beside it (within 3.3 Å for the lowest form, unless the path has a lower one, and about 4.7 Å on the way, or 0.3 Å more in the larger cell). It leaves out the energy to form the defect, and any trapping at others.", "method": "Plane-wave PAW DFT in our DFT code, on the host's r²SCAN lattice, with the supercell fixed and all atoms free. Forms were relaxed from many starts and joined by climbing-image elastic bands, in r²SCAN at 420 eV, in 64 sites with 2×2×2 k-points. The search then went on from its low forms and hops in 216 sites with one mean-value k-point. In all it took 144 relaxations and 109 bands in r²SCAN. r²SCAN's barrier is from single points on the deciding structures, at 520 eV with 2×2×2 k-points. HSE06's adds to each of those the change from r²SCAN to HSE06 in the 64-site cell, where both relaxed the forms and the bands. HSE06 had no search of its own. The barrier has no spin polarisation. Single points at 420 eV, with the searches' k-points, then tested the lowest form and the highest saddle against r²SCAN's triplet and, if that lay under 2.5 eV above, against a start with opposite spins. Warnings about magnetism can come from those. A charged cell has a uniform background, and no correction, which would nearly cancel in a barrier. There is no zero-point, thermal, spin–orbit or added dispersion term.", "known_errors": "Against measured barriers of interstitials, r²SCAN missed 13 in covalent semiconductors, mostly silicon, by 0.11 eV on average (at worst 0.75 too low); 5 of H, Li and He in TiO₂, SnO₂ and In₂O₃ by 0.42 eV on average (at worst 1.15 too low); and 10 loosely measured ones, most in nitrides, by 0.43 eV on average (at worst 1.15 too low). HSE06 did about as well. None was of a halogen or in HfO₂, ZrO₂ or Al₂O₃, and a measured barrier can include trapping or be along a harder direction. The search can miss a lower form or path. A second one, with other random starts and twice the effort, moved 3 of 97 barriers by over 0.1 eV. VASP, on the same structures, came within 0.02 eV of 18 r²SCAN barriers of closed-shell defects in hosts with a gap, on average, and 0.11 at worst.", "migration_barrier_eV": {"r2SCAN": 0.67, "HSE06": 0.72}, "r2SCAN_barrier_is_for_travel": "in all three dimensions", "directions": {"about": "These are r²SCAN's as relaxed, and those by extent count from form A. Directions and planes are in the conventional cell, and stand for their equivalents, which together may span more dimensions than one path does. All but the lowest had a lighter search, and so are upper bounds.", "r2SCAN_barriers_by_extent_of_travel_eV": {"in all three dimensions": 0.7}}, "path": {"about": "Structures and energies here are r²SCAN's as relaxed, before the final single points, and energies count from form A. A letter stands for all of a form's copies by symmetry, and a hop may be taken either way. Up to five of the lowest forms are listed, with those on the path. Other atoms than those named may lie well off their sites.", "forms": {"A": {"r2SCAN_energy_eV": 0.0, "is": "B between the sites. Nearest to the guest are 1 Ge at 1.93 Å and 2 Si at 1.96 Å."}, "B": {"r2SCAN_energy_eV": 0.04, "is": "B on a site of Si, with a displaced Si atom 2.0 Å from it. Nearest to the guest are 1 Si at 2.02 Å and 4 Ge at 2.14 to 2.34 Å."}, "C": {"r2SCAN_energy_eV": 0.11, "is": "B on a site of Ge, with a displaced Si atom 4.6 Å from it, and a host atom on another element's site. Nearest to the guest are 3 Si at 2.08 to 2.09 Å and 1 Ge at 2.15 Å."}, "D": {"r2SCAN_energy_eV": 0.23, "is": "B on a site of Ge, with a displaced Ge atom 2.7 Å from it. Nearest to the guest are 4 Si at 2.10 to 2.18 Å."}, "E": {"r2SCAN_energy_eV": 0.31, "is": "B on a site of Ge, with a displaced Si atom 2.7 Å from it, and a host atom on another element's site. Nearest to the guest are 3 Si at 2.09 to 2.15 Å and 1 Ge at 2.25 Å."}, "F": {"r2SCAN_energy_eV": 0.33, "is": "B on a site of Ge, with a displaced Ge atom 2.1 Å from it. Nearest to the guest are 4 Si at 2.08 to 2.27 Å and 1 Ge at 2.14 Å."}}, "hops": [{"hop": 1, "between": ["A", "C"], "largest_moves": "Si by 1.7 Å, Ge by 1.6 Å and B by 1.0 Å", "r2SCAN_energies_along_it_eV": [0.01, 0.26, 0.7, 0.48, 0.46, 0.27, 0.1], "is_the_highest": true}, {"hop": 2, "between": ["A", "A"], "largest_moves": "B by 2.3 Å", "r2SCAN_energies_along_it_eV": [0.03, 0.26, 0.53, 0.53, 0.54, 0.27, 0.03]}], "a_sequence_of_hops_that_repeats": [1, 1, 2], "at_the_highest_saddle": "Nearest to the guest are 1 Ge at 1.87 Å and 2 Si at 2.02 Å."}, "r2SCAN_as_relaxed_by_sites_in_the_supercell_eV": {"64": 0.71, "216": 0.7, "64, for the larger cell's form and saddle": 0.7}, "structures": {"about": "The cells are the host's r²SCAN ones. The atoms are those within 4.5 Å of the guest, in Å from it, as r²SCAN relaxed them. The saddle needn't lie beside the lowest form.", "space_group": "F-43m (216)", "conventional_cell_ang": [[5.545, 0.0, 0.0], [0.0, 5.545, 0.0], [0.0, 0.0, 5.545]], "supercell_ang": [[0.0, 0.0, 16.635], [16.635, 0.0, 0.0], [0.0, 16.635, 0.0]], "lowest_form": ["B 0.00 0.00 0.00", "Ge 0.00 0.00 -1.93", "Si 1.35 -1.33 0.50", "Si -1.33 1.35 0.50", "Ge -0.04 -2.83 1.74", "Ge -2.83 -0.03 1.74", "Ge 2.84 0.04 1.75", "Ge 0.04 2.84 1.75", "Si 1.53 1.53 -2.77", "Si -1.53 -1.53 -2.78", "Si -1.40 -1.40 3.09", "Si 1.41 1.41 3.09", "Ge 2.68 -2.67 -1.11", "Ge -2.67 2.68 -1.11", "Ge -2.76 -2.76 -1.12", "Ge 2.77 2.78 -1.12", "Si -1.37 -4.16 0.26", "Si -4.16 -1.37 0.26", "Si 4.17 1.38 0.26", "Si 1.38 4.17 0.26", "Ge 0.00 0.01 4.43"], "highest_saddle": ["B 0.00 0.00 0.00", "Ge 0.74 1.55 -0.74", "Si -1.09 -0.75 -1.53", "Si 1.53 -0.75 1.09", "Si -1.02 2.04 1.02", "Ge 0.30 -2.15 2.54", "Ge -2.54 -2.15 -0.30", "Ge -2.44 0.65 2.44", "Ge 0.32 -2.03 -3.04", "Ge 3.04 -2.03 -0.32", "Si -1.08 -3.46 1.08", "Ge -2.37 0.72 -3.02", "Ge 3.02 0.72 2.37", "Si 2.13 2.65 -2.13", "Si -1.05 -0.69 3.86", "Si -3.86 -0.69 1.05", "Si 1.72 -3.44 -1.72", "Ge 0.35 3.48 2.42", "Ge -2.42 3.48 -0.35"]}, "warnings_in_any_run_including_those_set_aside": {"cutoff_below_recommended": "The cutoff of 420 eV is below the recommended 500 eV.", "neb_end_point": "The first end point is at least 0.495 eV higher than another geometry on the same side of the energy maximum, so the barrier from this end point is underestimated.", "barrier_in_doubt": "The path is highest at an end point, so it has no barrier, to the accuracy of force_tolerance.", "lost_moment": "An atom or the cell lost its initial magnetic moment."}, "run_times": ["a first look at one charge, with several r²SCAN relaxations side by side, in our DFT code (65 atoms): 453 s on 16 vCPUs (AMD EPYC).", "a stretch of the search, which is many r²SCAN relaxations and elastic bands, in our DFT code, 9 runs (65 to 217 atoms): 894 to 6,715 s each on 16 vCPUs (AMD EPYC).", "r²SCAN single point, in our DFT code, 2 runs (65 atoms): 62 to 63 s each on 16 vCPUs (AMD EPYC).", "r²SCAN single point, at the higher cutoff and on the finer mesh, in our DFT code, 7 runs (217 atoms): 297 to 343 s each on 16 vCPUs (AMD EPYC).", "relaxations in r²SCAN and then in HSE06, in our DFT code, 3 runs (65 atoms): 129 to 193 s each on 16 vCPUs (AMD EPYC).", "elastic bands in r²SCAN and then in HSE06, with their ends' relaxations, in our DFT code, 4 runs (65 atoms): 626 to 1,112 s each on 16 vCPUs (AMD EPYC).", "HSE06 single point, in our DFT code (65 atoms): 142 s on 16 vCPUs (AMD EPYC).", "r²SCAN single points that test a closed shell against spin-polarised states, in our DFT code (217 atoms): 759 s on 16 vCPUs (AMD EPYC).", "r²SCAN and HSE06 single points that test a closed shell against spin-polarised states, in our DFT code, 2 runs (65 atoms): 773 to 906 s each on 16 vCPUs (AMD EPYC)."]}